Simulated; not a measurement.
{"material": "Al on Ga₂AsSb(110)", "family": "semiconductors under one contact", "design": {"semiconductor": "Ga2AsSb", "face": "(110)", "contact": "Al"}, "name": "Al on Ga₂AsSb(110)", "semiconductor": "Ga2AsSb", "semiconductor_face": "(110)", "contact": "Al", "contact_structure": "fcc", "contact_space_group": "Fm-3m", "spin": "none, so any magnetic order is left out", "terminating_element": null, "segregated_element": null, "method": "Periodic cells of alternating semiconductor and contact, each with two interfaces and its own orientation of the contact, which takes the strain. The learned potential PET-MAD chose each cell's endings and arrangement. Our DFT code then relaxed all but the semiconductor's middle in r²SCAN (PAW, 480 eV). A barrier joins r²SCAN's Fermi level to the bulk's HSE06 band edges through the electrostatic potential in that middle, with spin–orbit coupling in the valence edge. It and the interface energy are means of the cell's two interfaces. The interface energy is against the bulk semiconductor and the strained contact, whose strain energy is the learned potential's, at the chemical potentials given, which are in the middle of any range that is left free, and against the pure element for any added atoms. That with no reservoir has each cell at the potentials that favour it least, of those that the two crystals allow with the difference between the two mixed elements held as given. A relaxation has settled once its forces are under 0.12 eV/Å and the next step promises under 0.03 eV, or once they are under 0.35 eV/Å and two steps have gained under 0.03 eV.", "check_against_measurements": {"summary": "The calculated electron barriers were compared with 84 published values, for cleanly laid metals and a few silicides on 16 semiconductors, and their difference between two semiconductors under one contact was 0.42 eV off (root mean square), or 0.38 eV without two partly finished cases. Diamond, SiC, GaN and ZnO were then set aside, as their barriers had been 0.6 to 1.2 eV off in separate checks of changing the contact, and on the other eleven it was 0.30 eV off, against 0.58 eV for predicting none, with barriers that were 0.16 eV too low on average, and nearly 0.4 eV on ZnS, ZnTe and CdTe. The difference between two contacts on one III–V crystal was worse than predicting none, and so was that between two nitrides or other such compounds on Si or Ge. On Ge, counting a later comparison, six of the seven contacts that were calculated under 0.35 eV measure 0.49 to 0.60. The ordered alloys, InAs, GaSb, AlSb, AlP, BP, BAs, BeTe, CdSe, the polar faces of CdS, compound contacts on any of these but Si and Ge, hole barriers, interface energies and the effect of changing the face are unchecked.", "properties": {"electron barrier": {"bar": "missed, with an error in a change of 0.42 eV, against a bar of 0.40 and 1.50 for predicting no change, once two partly finished cases are counted", "least_change_taken_as_resolved": "0.45 eV"}}, "failed": {"a barrier's change between two contacts on one III–V crystal": "an error in a change of 0.22 eV, against a bar of 0.40 and 0.17 for predicting no change", "a barrier's change between two nitrides or other such compounds on Si or Ge": "an error in a change of 0.36 eV, against a bar of 0.40 and 0.26 for predicting no change"}}, "notes": ["arsenic's chemical potential is against its layers as r²SCAN relaxed them, which lie much further apart than in grey arsenic", "every interface is clean and at 0 K; the search lets the outer 3 to 4 Å of each crystal mix, which for a reactive metal can take up most or all of the contact, as that may be only 11 Å thick", "the search is short and can miss the lowest arrangement, and the barriers have no image lowering or band bending", "the k-mesh is shifted to leave out the zone's centre, so states at a band's very edge aren't sampled; a negative barrier means that the Fermi level lies in the band, and its size is rough", "VASP supplied the band edges' small steps from the k-mesh to the true extrema, and the spin–orbit shift", "the two mixed elements' chemical potentials differ as the energies of formation of GaAs and GaSb do, or as nearly as the contact allows", "Ga₂AsSb is an ordered crystal, which stands for the alloy with equal parts", "a parent compound's calculated gap is 0.2 to 0.4 eV too narrow, so this crystal's is probably narrower than the real alloy's"], "caution": "Some of these results are doubtful; see the notes after them.", "electron_barrier_eV": 0.19, "hole_barrier_eV": 0.22, "hse06_band_gap_eV": 0.41, "interface_energy_J_per_m2": 0.77, "interface_energy_with_no_reservoir_J_per_m2": 0.83, "values_are": "means over the cells", "cells_without_a_result": 0, "barrier_standard_error_eV": 0.07, "barrier_standard_error_is": "from the 0.14 eV by which such a contact's cells usually scatter", "chemical_potentials_against_the_elements_eV": {"Ga": -0.2, "As": -0.63, "Sb": -0.2, "Al": 0.0}, "cells": [{"contact_face": "(100)", "contact_strains_percent": [4.6, -1.4], "area_angstrom2": 49.3, "formula": "Al41As14Ga25Sb12", "electron_barrier_eV": 0.18, "hole_barrier_eV": 0.23, "interface_energy_J_per_m2": 0.75, "k_mesh": [4, 4, 1], "largest_force_eV_per_angstrom": 0.047, "relaxation_settled": true, "thickest_mixed_layer_angstrom": 2.3, "contact_atoms": 41, "contact_atoms_over_3.6_angstrom_from_the_semiconductors": 27, "structure_from_the_learned_potential": {"lattice_angstrom": [[0.0, 5.905, 0.0], [-8.351, 0.0, 0.0], [-4.192, -0.06, 41.216]], "species": ["Al", "Al", "Al", "Al", "Al", "Al", "Ga", "Al", "Al", "Al", "Al", "Al", "Ga", "As", "As", "Sb", "Ga", "Ga", "Sb", "As", "As", "Ga", "Ga", "Ga", "Ga", "Sb", "Sb", "As", "Ga", "As", "Ga", "Ga", "Sb", "Ga", "Sb", "As", "Ga", "As", "Ga", "Ga", "Sb", "Ga", "Sb", "As", "Ga", "As", "Ga", "Ga", "Sb", "Ga", "Sb", "As", "As", "Ga", "Ga", "Ga", "Ga", "Sb", "Sb", "As", "As", "Ga", "Al", "Al", "Al", "Al", "Al", "Al", "Al", "Al", "Al", "Al", "Al", "Al", "Al", "Al", "Al", "Al", "Al", "Al", "Al", "Al", "Al", "Al", "Al", "Al", "Al", "Al", "Al", "Al", "Al", "Al"], "cartesian_positions_angstrom": [[-2.082, 0.873, -17.801], [-7.639, 0.73, -17.702], [-4.876, 0.732, -17.703], [-2.083, 3.857, -17.64], [-7.646, 3.859, -17.623], [-4.87, 3.861, -17.623], [-6.255, 2.184, -15.985], [-0.705, 2.252, -15.837], [-3.455, 2.252, -15.838], [-3.481, 5.401, -15.711], [-0.69, 5.401, -15.711], [-6.256, 3.114, -13.671], [-2.082, 2.954, -13.624], [-0.023, 4.452, -13.492], [-4.139, 4.452, -13.489], [-6.258, 1.495, -11.56], [0.006, 5.825, -11.424], [-4.171, 5.826, -11.422], [-2.082, 1.468, -11.474], [-8.337, 4.434, -9.371], [-4.18, 4.433, -9.37], [-6.259, 3.045, -9.422], [-2.082, 3.079, -9.401], [-8.347, 5.812, -7.293], [-4.177, 5.812, -7.293], [-6.262, 1.482, -7.318], [-2.086, 1.482, -7.318], [-4.176, 4.429, -5.22], [-6.264, 3.055, -5.22], [-8.351, 4.429, -5.22], [-2.088, 3.055, -5.22], [-4.176, 5.803, -3.132], [-6.264, 1.476, -3.132], [-8.351, 5.803, -3.132], [-2.088, 1.476, -3.132], [-4.176, 4.429, -1.044], [-6.264, 3.055, -1.044], [-8.351, 4.429, -1.044], [-2.088, 3.055, -1.044], [-4.176, 5.803, 1.044], [-6.264, 1.476, 1.044], [-8.351, 5.803, 1.044], [-2.088, 1.476, 1.044], [-4.176, 4.429, 3.132], [-6.264, 3.055, 3.132], [-8.351, 4.429, 3.132], [-2.088, 3.055, 3.132], [-4.176, 5.803, 5.22], [-6.264, 1.476, 5.22], [-8.351, 5.803, 5.22], [-2.088, 1.476, 5.22], [-0.01, 4.42, 7.288], [-4.171, 4.421, 7.29], [-6.266, 3.065, 7.31], [-2.09, 3.032, 7.327], [-0.001, 5.811, 9.344], [-4.187, 5.813, 9.346], [-6.27, 1.462, 9.389], [-2.093, 1.476, 9.456], [-4.216, 4.436, 11.412], [-8.329, 4.434, 11.411], [-6.272, 2.942, 11.544], [-2.098, 3.095, 11.562], [-4.866, 5.347, 13.653], [-7.688, 5.349, 13.654], [-7.659, 2.207, 13.761], [-4.909, 2.203, 13.763], [-2.106, 2.1, 13.913], [-6.281, 3.804, 15.575], [-0.716, 3.789, 15.571], [-3.495, 3.787, 15.571], [-3.494, 0.66, 15.665], [-0.717, 0.661, 15.667], [-6.282, 0.814, 15.724], [-4.867, 2.294, 17.558], [-2.102, 2.266, 17.579], [-7.689, 2.296, 17.559], [-4.892, 5.188, 17.659], [-2.104, 5.194, 17.644], [-7.667, 5.188, 17.66], [-3.499, 0.813, 19.579], [-0.704, 0.814, 19.58], [-6.278, 0.812, 19.579], [-3.488, 3.702, 19.58], [-0.716, 3.702, 19.581], [-6.278, 3.678, 19.583], [-2.1, 5.198, 21.531], [-7.667, 5.189, 21.5], [-4.885, 5.19, 21.499], [-2.1, 2.263, 21.575], [-7.692, 2.294, 21.603], [-4.858, 2.293, 21.604]]}, "structure_relaxed_in_r2scan": {"lattice_angstrom": [[0.0, 5.905, 0.0], [-8.351, 0.0, 0.0], [-4.198, -0.038, 41.15]], "species": ["Al", "Al", "Al", "Al", "Al", "Al", "Ga", "Al", "Al", "Al", "Al", "Al", "Ga", "As", "As", "Sb", "Ga", "Ga", "Sb", "As", "As", "Ga", "Ga", "Ga", "Ga", "Sb", "Sb", "As", "Ga", "As", "Ga", "Ga", "Sb", "Ga", "Sb", "As", "Ga", "As", "Ga", "Ga", "Sb", "Ga", "Sb", "As", "Ga", "As", "Ga", "Ga", "Sb", "Ga", "Sb", "As", "As", "Ga", "Ga", "Ga", "Ga", "Sb", "Sb", "As", "As", "Ga", "Al", "Al", "Al", "Al", "Al", "Al", "Al", "Al", "Al", "Al", "Al", "Al", "Al", "Al", "Al", "Al", "Al", "Al", "Al", "Al", "Al", "Al", "Al", "Al", "Al", "Al", "Al", "Al", "Al", "Al"], "cartesian_positions_angstrom": [[-2.082, 0.871, -17.767], [-7.625, 0.723, -17.698], [-4.891, 0.723, -17.698], [-2.082, 3.818, -17.642], [-7.635, 3.846, -17.632], [-4.88, 3.847, -17.632], [-6.257, 2.19, -15.983], [-0.709, 2.226, -15.845], [-3.455, 2.226, -15.845], [-3.496, 5.366, -15.734], [-0.671, 5.367, -15.734], [-6.258, 3.136, -13.684], [-2.083, 2.951, -13.622], [-0.046, 4.454, -13.482], [-4.12, 4.455, -13.481], [-6.259, 1.509, -11.573], [0.007, 5.836, -11.415], [-4.174, 5.836, -11.415], [-2.083, 1.475, -11.474], [-8.336, 4.437, -9.369], [-4.184, 4.437, -9.369], [-6.26, 3.046, -9.434], [-2.084, 3.086, -9.408], [-8.347, 5.815, -7.293], [-4.177, 5.815, -7.293], [-6.262, 1.487, -7.322], [-2.086, 1.486, -7.321], [-4.176, 4.429, -5.22], [-6.264, 3.055, -5.22], [-8.351, 4.429, -5.22], [-2.088, 3.055, -5.22], [-4.176, 5.803, -3.132], [-6.264, 1.476, -3.132], [-8.351, 5.803, -3.132], [-2.088, 1.476, -3.132], [-4.176, 4.429, -1.044], [-6.264, 3.055, -1.044], [-8.351, 4.429, -1.044], [-2.088, 3.055, -1.044], [-4.176, 5.803, 1.044], [-6.264, 1.476, 1.044], [-8.351, 5.803, 1.044], [-2.088, 1.476, 1.044], [-4.176, 4.429, 3.132], [-6.264, 3.055, 3.132], [-8.351, 4.429, 3.132], [-2.088, 3.055, 3.132], [-4.176, 5.803, 5.22], [-6.264, 1.476, 5.22], [-8.351, 5.803, 5.22], [-2.088, 1.476, 5.22], [-0.012, 4.424, 7.292], [-4.17, 4.424, 7.292], [-6.267, 3.067, 7.319], [-2.091, 3.034, 7.334], [-0.004, 5.826, 9.342], [-4.184, 5.826, 9.341], [-6.27, 1.473, 9.402], [-2.094, 1.498, 9.471], [-4.232, 4.45, 11.411], [-8.31, 4.446, 11.411], [-6.27, 2.946, 11.562], [-2.097, 3.115, 11.584], [-4.845, 5.327, 13.686], [-7.71, 5.329, 13.686], [-7.654, 2.187, 13.801], [-4.908, 2.185, 13.802], [-2.105, 2.125, 13.933], [-6.28, 3.782, 15.601], [-0.724, 3.794, 15.604], [-3.485, 3.793, 15.604], [-3.478, 0.669, 15.685], [-0.73, 0.669, 15.685], [-6.28, 0.822, 15.72], [-4.895, 2.265, 17.578], [-2.104, 2.249, 17.594], [-7.664, 2.264, 17.578], [-4.883, 5.176, 17.621], [-2.104, 5.186, 17.656], [-7.677, 5.176, 17.621], [-3.514, 0.811, 19.559], [-0.694, 0.811, 19.559], [-6.279, 0.784, 19.567], [-3.499, 3.684, 19.561], [-0.708, 3.684, 19.561], [-6.279, 3.683, 19.566], [-2.104, 5.199, 21.48], [-7.681, 5.184, 21.503], [-4.877, 5.183, 21.503], [-2.103, 2.251, 21.521], [-7.672, 2.27, 21.55], [-4.886, 2.27, 21.551]]}}, {"contact_face": "(110)", "contact_strains_percent": [4.6, 4.6], "area_angstrom2": 49.3, "formula": "Al38As14Ga22Sb12", "electron_barrier_eV": 0.21, "hole_barrier_eV": 0.2, "interface_energy_J_per_m2": 0.64, "rough_electron_barriers_at_the_semiconductors_upper_and_lower_faces_from_the_field_in_its_middle_eV": [0.35, 0.07], "k_mesh": [4, 4, 1], "largest_force_eV_per_angstrom": 0.047, "relaxation_settled": true, "thickest_mixed_layer_angstrom": 0.0, "contact_atoms": 38, "contact_atoms_over_3.6_angstrom_from_the_semiconductors": 26, "structure_from_the_learned_potential": {"lattice_angstrom": [[4.176, 5.905, 0.0], [-4.176, 5.905, 0.0], [0.843, -1.343, 39.04]], "species": ["Al", "Al", "Al", "Al", "Al", "Al", "Al", "Al", "Al", "Al", "Al", "Al", "As", "As", "Sb", "Sb", "Ga", "Ga", "As", "As", "Ga", "Ga", "Ga", "Ga", "Sb", "Sb", "As", "Ga", "As", "Ga", "Ga", "Sb", "Ga", "Sb", "As", "Ga", "As", "Ga", "Ga", "Sb", "Ga", "Sb", "As", "Ga", "As", "Ga", "Ga", "Sb", "Ga", "Sb", "As", "As", "Ga", "Ga", "Ga", "Ga", "Sb", "Sb", "As", "As", "Al", "Al", "Al", "Al", "Al", "Al", "Al", "Al", "Al", "Al", "Al", "Al", "Al", "Al", "Al", "Al", "Al", "Al", "Al", "Al", "Al", "Al", "Al", "Al", "Al", "Al"], "cartesian_positions_angstrom": [[-0.882, 6.273, -17.48], [3.293, 6.273, -17.479], [-0.883, 3.364, -17.368], [-0.883, 9.27, -17.368], [-3.025, 7.82, -16.079], [1.15, 7.82, -16.08], [1.192, 4.848, -16.075], [-2.983, 4.848, -16.074], [3.278, 6.496, -14.852], [-0.898, 6.496, -14.852], [-1.986, 8.912, -13.844], [2.19, 8.912, -13.844], [0.025, 4.498, -13.528], [0.026, 10.404, -13.527], [-2.093, 7.43, -11.571], [2.082, 7.43, -11.571], [-0.0, 5.833, -11.394], [-0.001, 11.739, -11.393], [0.003, 4.431, -9.356], [0.005, 10.336, -9.356], [2.091, 8.963, -9.418], [-2.085, 8.965, -9.42], [0.001, 11.72, -7.287], [0.001, 5.814, -7.287], [2.089, 7.387, -7.321], [-2.086, 7.388, -7.323], [0.0, 10.334, -5.22], [2.088, 3.055, -5.22], [0.0, 4.429, -5.22], [-2.088, 3.055, -5.22], [0.0, 11.708, -3.132], [-2.088, 7.381, -3.132], [0.0, 5.803, -3.132], [2.088, 7.381, -3.132], [0.0, 10.334, -1.044], [2.088, 3.055, -1.044], [0.0, 4.429, -1.044], [-2.088, 3.055, -1.044], [0.0, 11.708, 1.044], [-2.088, 7.381, 1.044], [0.0, 5.803, 1.044], [2.088, 7.381, 1.044], [0.0, 10.334, 3.132], [2.088, 3.055, 3.132], [0.0, 4.429, 3.132], [-2.088, 3.055, 3.132], [0.0, 11.708, 5.22], [-2.088, 7.381, 5.22], [0.0, 5.803, 5.22], [2.088, 7.381, 5.22], [-0.002, 10.312, 7.259], [-0.002, 4.407, 7.259], [2.086, 8.934, 7.352], [-2.09, 8.934, 7.352], [-0.005, 11.751, 9.257], [-0.005, 5.846, 9.257], [2.082, 7.385, 9.5], [-2.093, 7.385, 9.5], [-0.008, 10.249, 11.205], [-0.008, 4.344, 11.205], [2.079, 8.9, 11.74], [-2.097, 8.9, 11.74], [-0.025, 11.195, 13.464], [-0.025, 5.29, 13.464], [-0.032, 2.095, 13.496], [-0.032, 8.001, 13.496], [-2.118, 3.545, 14.664], [2.058, 3.545, 14.664], [-2.114, 6.498, 14.735], [2.062, 6.498, 14.735], [-0.027, 10.848, 16.151], [-0.025, 2.043, 16.17], [-0.027, 4.942, 16.151], [-0.025, 7.949, 16.17], [2.063, 6.435, 17.474], [-2.11, 3.474, 17.463], [-2.113, 6.435, 17.474], [2.066, 3.474, 17.463], [-0.024, 7.892, 18.905], [-0.023, 10.869, 18.861], [-0.024, 1.987, 18.905], [-0.023, 4.964, 18.861], [2.075, 3.479, 20.202], [2.053, 6.434, 20.237], [-2.101, 3.479, 20.202], [-2.123, 6.434, 20.237]]}, "structure_relaxed_in_r2scan": {"lattice_angstrom": [[4.176, 5.905, 0.0], [-4.176, 5.905, 0.0], [0.85, -1.259, 38.75]], "species": ["Al", "Al", "Al", "Al", "Al", "Al", "Al", "Al", "Al", "Al", "Al", "Al", "As", "As", "Sb", "Sb", "Ga", "Ga", "As", "As", "Ga", "Ga", "Ga", "Ga", "Sb", "Sb", "As", "Ga", "As", "Ga", "Ga", "Sb", "Ga", "Sb", "As", "Ga", "As", "Ga", "Ga", "Sb", "Ga", "Sb", "As", "Ga", "As", "Ga", "Ga", "Sb", "Ga", "Sb", "As", "As", "Ga", "Ga", "Ga", "Ga", "Sb", "Sb", "As", "As", "Al", "Al", "Al", "Al", "Al", "Al", "Al", "Al", "Al", "Al", "Al", "Al", "Al", "Al", "Al", "Al", "Al", "Al", "Al", "Al", "Al", "Al", "Al", "Al", "Al", "Al"], "cartesian_positions_angstrom": [[-0.846, 6.166, -17.381], [3.329, 6.166, -17.381], [-0.874, 3.271, -17.248], [-0.874, 9.176, -17.248], [-3.002, 7.729, -16.05], [1.173, 7.729, -16.05], [1.191, 4.802, -15.994], [-2.985, 4.802, -15.994], [3.308, 6.473, -14.8], [-0.868, 6.473, -14.8], [-1.954, 8.893, -13.884], [2.222, 8.893, -13.884], [0.018, 4.478, -13.505], [0.018, 10.384, -13.505], [-2.112, 7.46, -11.59], [2.064, 7.46, -11.59], [-0.02, 5.857, -11.391], [-0.02, 11.762, -11.391], [-0.005, 4.452, -9.355], [-0.005, 10.358, -9.355], [2.083, 8.985, -9.436], [-2.093, 8.985, -9.436], [-0.004, 11.724, -7.281], [-0.004, 5.819, -7.281], [2.084, 7.405, -7.334], [-2.092, 7.405, -7.334], [0.0, 10.334, -5.22], [2.088, 3.055, -5.22], [0.0, 4.429, -5.22], [-2.088, 3.055, -5.22], [0.0, 11.708, -3.132], [-2.088, 7.381, -3.132], [0.0, 5.803, -3.132], [2.088, 7.381, -3.132], [0.0, 10.334, -1.044], [2.088, 3.055, -1.044], [0.0, 4.429, -1.044], [-2.088, 3.055, -1.044], [0.0, 11.708, 1.044], [-2.088, 7.381, 1.044], [0.0, 5.803, 1.044], [2.088, 7.381, 1.044], [0.0, 10.334, 3.132], [2.088, 3.055, 3.132], [0.0, 4.429, 3.132], [-2.088, 3.055, 3.132], [0.0, 11.708, 5.22], [-2.088, 7.381, 5.22], [0.0, 5.803, 5.22], [2.088, 7.381, 5.22], [0.002, 10.32, 7.26], [0.002, 4.415, 7.26], [2.09, 8.934, 7.366], [-2.086, 8.934, 7.366], [0.001, 11.747, 9.257], [0.001, 5.842, 9.257], [2.09, 7.387, 9.522], [-2.086, 7.387, 9.522], [0.006, 10.245, 11.21], [0.006, 4.339, 11.21], [2.083, 8.931, 11.746], [-2.093, 8.931, 11.746], [-0.096, 11.176, 13.455], [-0.096, 5.27, 13.455], [-0.061, 2.053, 13.518], [-0.061, 7.959, 13.518], [-2.13, 3.515, 14.659], [2.046, 3.515, 14.659], [-2.147, 6.488, 14.728], [2.028, 6.488, 14.728], [-0.023, 10.859, 16.074], [-0.037, 2.062, 16.109], [-0.023, 4.953, 16.074], [-0.037, 7.968, 16.109], [2.047, 6.43, 17.407], [-2.099, 3.498, 17.367], [-2.129, 6.43, 17.407], [2.077, 3.498, 17.367], [0.005, 7.934, 18.779], [-0.001, 10.876, 18.738], [0.005, 2.029, 18.779], [-0.001, 4.971, 18.738], [2.105, 3.476, 20.068], [2.062, 6.443, 20.089], [-2.071, 3.476, 20.068], [-2.113, 6.443, 20.089]]}}, {"contact_face": "(110)", "contact_strains_percent": [-1.4, -1.4], "area_angstrom2": 98.6, "formula": "Al81As24Ga45Sb24", "electron_barrier_eV": 0.21, "hole_barrier_eV": 0.2, "interface_energy_J_per_m2": 0.86, "k_mesh": [4, 2, 1], "largest_force_eV_per_angstrom": 0.04, "relaxation_settled": true, "thickest_mixed_layer_angstrom": 0.1, "contact_atoms": 81, "contact_atoms_over_3.6_angstrom_from_the_semiconductors": 56, "structure_from_the_learned_potential": {"lattice_angstrom": [[8.351, 0.0, 0.0], [0.0, 11.811, 0.0], [1.99, 0.924, 38.273]], "species": ["Al", "Al", "Al", "Al", "Al", "Al", "Al", "Al", "Al", "Al", "Al", "Al", "Al", "Al", "Al", "Al", "Al", "Al", "Al", "Al", "Al", "Al", "Al", "Al", "Al", "Al", "Al", "As", "Ga", "Sb", "Sb", "Sb", "Ga", "Sb", "Ga", "Ga", "As", "As", "As", "As", "Ga", "Ga", "Ga", "Ga", "Ga", "Ga", "Ga", "Ga", "Sb", "Sb", "Sb", "Sb", "As", "Ga", "As", "Ga", "As", "Ga", "As", "Ga", "Ga", "Sb", "Ga", "Sb", "Ga", "Sb", "Ga", "Sb", "As", "Ga", "As", "Ga", "As", "Ga", "As", "Ga", "Ga", "Sb", "Ga", "Sb", "Ga", "Sb", "Ga", "Sb", "As", "Ga", "As", "Ga", "As", "Ga", "As", "Ga", "Ga", "Sb", "Ga", "Sb", "Ga", "Sb", "Ga", "Sb", "As", "As", "As", "As", "Ga", "Ga", "Ga", "Ga", "Ga", "Ga", "Ga", "Ga", "Sb", "Sb", "Sb", "Sb", "As", "As", "Ga", "As", "Al", "Al", "Al", "Al", "Al", "Al", "Al", "Al", "Al", "Al", "Al", "Al", "Al", "Al", "Al", "Al", "Al", "Al", "Al", "Al", "Al", "Al", "Al", "Al", "Al", "Al", "Al", "Al", "Al", "Al", "Al", "Al", "Al", "Al", "Al", "Al", "Al", "Al", "Al", "Al", "Al", "Al", "Al", "Al", "Al", "Al", "Al", "Al", "Al", "Al", "Al", "Al", "Al", "Al"], "cartesian_positions_angstrom": [[3.008, 7.699, -16.951], [7.683, 6.406, -16.932], [4.892, 2.455, -16.883], [1.17, 1.16, -16.897], [3.973, 5.069, -16.879], [5.79, 11.648, -16.893], [2.081, 10.339, -16.89], [0.263, 3.774, -16.851], [6.756, 9.029, -16.866], [8.09, 11.075, -15.532], [4.409, 9.603, -15.517], [0.696, 8.407, -15.441], [5.307, 7.016, -15.426], [1.67, 5.758, -15.415], [3.464, 0.536, -15.415], [7.23, 1.854, -15.36], [2.596, 3.18, -15.361], [6.317, 4.436, -15.354], [7.672, 6.448, -14.166], [2.998, 7.76, -14.096], [1.192, 1.231, -14.049], [4.96, 2.48, -14.011], [5.636, 11.559, -14.038], [3.992, 5.045, -13.928], [0.307, 3.919, -13.828], [6.708, 9.036, -13.892], [2.981, 10.461, -13.45], [0.466, 10.503, -13.184], [0.09, 5.628, -11.633], [6.141, 1.53, -11.635], [6.315, 7.416, -11.647], [2.109, 7.396, -11.553], [4.187, 5.775, -11.489], [2.158, 1.653, -11.534], [4.093, 11.605, -11.429], [0.026, 11.94, -11.189], [8.316, 4.453, -9.412], [4.201, 4.478, -9.365], [4.197, 10.304, -9.34], [8.353, 10.358, -9.304], [6.302, 8.946, -9.448], [2.093, 8.98, -9.424], [6.232, 3.054, -9.432], [2.087, 3.164, -9.387], [8.339, 5.806, -7.304], [4.183, 11.712, -7.29], [4.181, 5.828, -7.282], [0.008, 11.731, -7.256], [2.099, 1.496, -7.338], [2.077, 7.383, -7.331], [6.268, 1.481, -7.326], [6.269, 7.393, -7.326], [0.0, 10.334, -5.22], [6.264, 8.96, -5.22], [0.0, 4.429, -5.22], [6.264, 3.055, -5.22], [4.176, 10.334, -5.22], [2.088, 8.96, -5.22], [4.176, 4.429, -5.22], [2.088, 3.055, -5.22], [0.0, 11.708, -3.132], [6.264, 7.381, -3.132], [0.0, 5.803, -3.132], [6.264, 1.476, -3.132], [4.176, 11.708, -3.132], [2.088, 7.381, -3.132], [4.176, 5.803, -3.132], [2.088, 1.476, -3.132], [0.0, 10.334, -1.044], [6.264, 8.96, -1.044], [0.0, 4.429, -1.044], [6.264, 3.055, -1.044], [4.176, 10.334, -1.044], [2.088, 8.96, -1.044], [4.176, 4.429, -1.044], [2.088, 3.055, -1.044], [0.0, 11.708, 1.044], [6.264, 7.381, 1.044], [0.0, 5.803, 1.044], [6.264, 1.476, 1.044], [4.176, 11.708, 1.044], [2.088, 7.381, 1.044], [4.176, 5.803, 1.044], [2.088, 1.476, 1.044], [0.0, 10.334, 3.132], [6.264, 8.96, 3.132], [0.0, 4.429, 3.132], [6.264, 3.055, 3.132], [4.176, 10.334, 3.132], [2.088, 8.96, 3.132], [4.176, 4.429, 3.132], [2.088, 3.055, 3.132], [0.0, 11.708, 5.22], [6.264, 7.381, 5.22], [0.0, 5.803, 5.22], [6.264, 1.476, 5.22], [4.176, 11.708, 5.22], [2.088, 7.381, 5.22], [4.176, 5.803, 5.22], [2.088, 1.476, 5.22], [4.156, 10.314, 7.234], [0.022, 10.316, 7.249], [0.014, 4.387, 7.284], [4.156, 4.439, 7.292], [6.256, 8.981, 7.303], [6.242, 3.08, 7.312], [2.086, 8.907, 7.345], [2.113, 2.997, 7.409], [4.171, 11.758, 9.217], [0.047, 11.803, 9.205], [8.275, 5.811, 9.293], [4.151, 5.757, 9.407], [6.276, 1.506, 9.406], [6.226, 7.398, 9.406], [2.037, 7.358, 9.51], [2.131, 1.556, 9.679], [4.27, 10.118, 11.1], [8.252, 10.509, 11.293], [4.29, 4.339, 11.478], [7.984, 4.699, 11.554], [2.004, 9.214, 11.513], [6.378, 8.842, 11.683], [6.38, 2.735, 11.803], [2.939, 2.126, 12.428], [6.03, 6.106, 12.664], [2.004, 4.661, 12.711], [7.832, 0.628, 12.866], [3.991, 11.561, 13.006], [1.324, 7.246, 13.048], [4.623, 4.031, 14.142], [7.278, 8.018, 14.16], [3.672, 6.623, 14.164], [5.574, 1.489, 14.168], [0.812, 2.688, 14.162], [8.198, 5.303, 14.264], [2.671, 9.257, 14.266], [6.377, 10.566, 14.302], [1.73, 11.896, 14.312], [3.181, 2.078, 15.562], [5.945, 6.011, 15.586], [2.277, 4.686, 15.587], [4.964, 8.605, 15.631], [6.884, 3.371, 15.628], [0.372, 9.912, 15.647], [7.771, 0.725, 15.674], [4.109, 11.264, 15.696], [1.301, 7.299, 15.733], [8.269, 5.333, 17.09], [4.566, 4.04, 17.084], [0.865, 2.726, 17.049], [7.326, 7.956, 17.078], [3.631, 6.639, 17.087], [6.395, 10.591, 17.099], [2.698, 9.294, 17.11], [5.468, 1.421, 17.092], [1.768, 11.914, 17.1], [5.962, 5.998, 18.52], [2.233, 4.677, 18.531], [6.888, 3.377, 18.523], [5.012, 8.616, 18.501], [1.31, 7.306, 18.54], [4.098, 11.265, 18.544], [0.37, 9.935, 18.5], [3.156, 2.078, 18.492], [7.789, 0.769, 18.504], [3.632, 6.642, 19.96], [8.274, 5.344, 19.992], [4.563, 4.037, 19.966], [2.695, 9.292, 19.942], [7.345, 7.979, 19.966], [1.747, 11.92, 19.91], [6.426, 10.604, 19.949], [0.838, 2.731, 19.987], [5.467, 1.422, 19.975]]}, "structure_relaxed_in_r2scan": {"lattice_angstrom": [[8.351, 0.0, 0.0], [0.0, 11.811, 0.0], [2.003, 0.929, 38.303]], "species": ["Al", "Al", "Al", "Al", "Al", "Al", "Al", "Al", "Al", "Al", "Al", "Al", "Al", "Al", "Al", "Al", "Al", "Al", "Al", "Al", "Al", "Al", "Al", "Al", "Al", "Al", "Al", "As", "Ga", "Sb", "Sb", "Sb", "Ga", "Sb", "Ga", "Ga", "As", "As", "As", "As", "Ga", "Ga", "Ga", "Ga", "Ga", "Ga", "Ga", "Ga", "Sb", "Sb", "Sb", "Sb", "As", "Ga", "As", "Ga", "As", "Ga", "As", "Ga", "Ga", "Sb", "Ga", "Sb", "Ga", "Sb", "Ga", "Sb", "As", "Ga", "As", "Ga", "As", "Ga", "As", "Ga", "Ga", "Sb", "Ga", "Sb", "Ga", "Sb", "Ga", "Sb", "As", "Ga", "As", "Ga", "As", "Ga", "As", "Ga", "Ga", "Sb", "Ga", "Sb", "Ga", "Sb", "Ga", "Sb", "As", "As", "As", "As", "Ga", "Ga", "Ga", "Ga", "Ga", "Ga", "Ga", "Ga", "Sb", "Sb", "Sb", "Sb", "As", "As", "Ga", "As", "Al", "Al", "Al", "Al", "Al", "Al", "Al", "Al", "Al", "Al", "Al", "Al", "Al", "Al", "Al", "Al", "Al", "Al", "Al", "Al", "Al", "Al", "Al", "Al", "Al", "Al", "Al", "Al", "Al", "Al", "Al", "Al", "Al", "Al", "Al", "Al", "Al", "Al", "Al", "Al", "Al", "Al", "Al", "Al", "Al", "Al", "Al", "Al", "Al", "Al", "Al", "Al", "Al", "Al"], "cartesian_positions_angstrom": [[2.992, 7.706, -16.963], [7.685, 6.392, -16.986], [4.876, 2.453, -16.932], [1.167, 1.154, -16.931], [3.958, 5.064, -16.918], [5.801, 11.629, -16.939], [2.069, 10.329, -16.921], [0.263, 3.766, -16.903], [6.733, 9.024, -16.911], [8.104, 11.031, -15.526], [4.408, 9.613, -15.522], [0.672, 8.368, -15.483], [5.299, 7.01, -15.453], [1.674, 5.748, -15.439], [3.473, 0.503, -15.432], [7.224, 1.816, -15.4], [2.588, 3.157, -15.412], [6.303, 4.416, -15.412], [7.674, 6.412, -14.177], [3.01, 7.768, -14.097], [1.208, 1.214, -14.043], [4.968, 2.465, -13.997], [5.668, 11.558, -14.054], [3.984, 5.026, -13.935], [0.305, 3.894, -13.846], [6.699, 8.991, -13.914], [2.994, 10.455, -13.412], [0.46, 10.471, -13.165], [0.102, 5.594, -11.632], [6.11, 1.549, -11.59], [6.341, 7.434, -11.623], [2.116, 7.387, -11.561], [4.218, 5.776, -11.498], [2.134, 1.652, -11.511], [4.081, 11.608, -11.396], [0.003, 11.932, -11.183], [8.304, 4.47, -9.386], [4.197, 4.498, -9.36], [4.199, 10.303, -9.323], [8.352, 10.361, -9.292], [6.305, 8.951, -9.429], [2.094, 8.984, -9.439], [6.223, 3.078, -9.406], [2.078, 3.192, -9.379], [8.338, 5.816, -7.288], [4.184, 11.715, -7.282], [4.174, 5.836, -7.275], [0.015, 11.739, -7.249], [2.104, 1.506, -7.344], [2.071, 7.393, -7.338], [6.269, 1.483, -7.322], [6.265, 7.394, -7.32], [0.0, 10.334, -5.22], [6.264, 8.96, -5.22], [0.0, 4.429, -5.22], [6.264, 3.055, -5.22], [4.176, 10.334, -5.22], [2.088, 8.96, -5.22], [4.176, 4.429, -5.22], [2.088, 3.055, -5.22], [0.0, 11.708, -3.132], [6.264, 7.381, -3.132], [0.0, 5.803, -3.132], [6.264, 1.476, -3.132], [4.176, 11.708, -3.132], [2.088, 7.381, -3.132], [4.176, 5.803, -3.132], [2.088, 1.476, -3.132], [0.0, 10.334, -1.044], [6.264, 8.96, -1.044], [0.0, 4.429, -1.044], [6.264, 3.055, -1.044], [4.176, 10.334, -1.044], [2.088, 8.96, -1.044], [4.176, 4.429, -1.044], [2.088, 3.055, -1.044], [0.0, 11.708, 1.044], [6.264, 7.381, 1.044], [0.0, 5.803, 1.044], [6.264, 1.476, 1.044], [4.176, 11.708, 1.044], [2.088, 7.381, 1.044], [4.176, 5.803, 1.044], [2.088, 1.476, 1.044], [0.0, 10.334, 3.132], [6.264, 8.96, 3.132], [0.0, 4.429, 3.132], [6.264, 3.055, 3.132], [4.176, 10.334, 3.132], [2.088, 8.96, 3.132], [4.176, 4.429, 3.132], [2.088, 3.055, 3.132], [0.0, 11.708, 5.22], [6.264, 7.381, 5.22], [0.0, 5.803, 5.22], [6.264, 1.476, 5.22], [4.176, 11.708, 5.22], [2.088, 7.381, 5.22], [4.176, 5.803, 5.22], [2.088, 1.476, 5.22], [4.156, 10.309, 7.224], [0.026, 10.314, 7.235], [0.02, 4.386, 7.28], [4.159, 4.444, 7.291], [6.26, 8.984, 7.306], [6.246, 3.089, 7.31], [2.085, 8.907, 7.341], [2.121, 3.004, 7.408], [4.174, 11.765, 9.19], [0.056, 11.799, 9.182], [8.274, 5.805, 9.293], [4.155, 5.764, 9.405], [6.283, 1.496, 9.387], [6.229, 7.398, 9.405], [2.034, 7.357, 9.495], [2.139, 1.559, 9.676], [4.274, 10.107, 11.037], [8.254, 10.465, 11.232], [4.298, 4.369, 11.505], [7.961, 4.66, 11.563], [2.022, 9.21, 11.477], [6.372, 8.858, 11.68], [6.365, 2.702, 11.785], [2.935, 2.101, 12.453], [6.058, 6.11, 12.659], [1.997, 4.676, 12.741], [7.841, 0.573, 12.817], [4.017, 11.503, 12.968], [1.308, 7.277, 13.061], [4.599, 4.015, 14.167], [7.262, 8.027, 14.159], [3.684, 6.639, 14.143], [5.563, 1.477, 14.111], [0.815, 2.669, 14.172], [8.198, 5.311, 14.307], [2.684, 9.278, 14.257], [6.36, 10.576, 14.29], [1.752, 11.896, 14.27], [3.178, 2.076, 15.61], [5.928, 6.005, 15.608], [2.278, 4.686, 15.611], [4.96, 8.627, 15.685], [6.881, 3.365, 15.635], [0.379, 9.923, 15.669], [7.775, 0.74, 15.686], [4.097, 11.273, 15.712], [1.31, 7.325, 15.755], [8.25, 5.34, 17.129], [4.577, 4.027, 17.118], [0.86, 2.722, 17.094], [7.332, 7.971, 17.096], [3.626, 6.648, 17.138], [6.4, 10.604, 17.102], [2.699, 9.308, 17.139], [5.46, 1.417, 17.11], [1.754, 11.918, 17.122], [5.957, 6.013, 18.532], [2.238, 4.664, 18.548], [6.88, 3.378, 18.519], [5.007, 8.636, 18.524], [1.314, 7.321, 18.55], [4.091, 11.28, 18.534], [0.364, 9.944, 18.516], [3.148, 2.065, 18.515], [7.79, 0.775, 18.521], [3.646, 6.658, 19.957], [8.27, 5.338, 19.995], [4.566, 4.024, 19.953], [2.71, 9.296, 19.926], [7.345, 7.987, 19.959], [1.757, 11.921, 19.908], [6.418, 10.605, 19.926], [0.836, 2.724, 19.971], [5.456, 1.416, 19.957]]}}, {"contact_face": "(111)", "contact_strains_percent": [1.9, -4.4], "area_angstrom2": 74.0, "formula": "Al63As18Ga35Sb18", "electron_barrier_eV": 0.17, "hole_barrier_eV": 0.24, "interface_energy_J_per_m2": 0.83, "rough_electron_barriers_at_the_semiconductors_upper_and_lower_faces_from_the_field_in_its_middle_eV": [0.24, 0.1], "k_mesh": [4, 4, 1], "largest_force_eV_per_angstrom": 0.058, "relaxation_settled": true, "thickest_mixed_layer_angstrom": 2.2, "contact_atoms": 63, "contact_atoms_over_3.6_angstrom_from_the_semiconductors": 37, "structure_from_the_learned_potential": {"lattice_angstrom": [[4.176, 5.905, 0.0], [-8.351, 5.905, 0.0], [4.034, -0.752, 39.227]], "species": ["Al", "Al", "Al", "Al", "Al", "Al", "Al", "Al", "Al", "Al", "Al", "Al", "Al", "Al", "Al", "Al", "Al", "Al", "Al", "Al", "Al", "Al", "Ga", "Ga", "Sb", "Sb", "Ga", "Sb", "As", "As", "As", "Ga", "Ga", "Ga", "Ga", "Ga", "Ga", "Sb", "Sb", "Sb", "As", "Ga", "As", "Ga", "As", "Ga", "Ga", "Sb", "Ga", "Sb", "Ga", "Sb", "As", "Ga", "As", "Ga", "As", "Ga", "Ga", "Sb", "Ga", "Sb", "Ga", "Sb", "As", "Ga", "As", "Ga", "As", "Ga", "Ga", "Sb", "Ga", "Sb", "Ga", "Sb", "As", "As", "As", "Ga", "Ga", "Ga", "Ga", "Ga", "Ga", "Sb", "Sb", "Sb", "As", "As", "Al", "As", "Al", "Al", "Al", "Al", "Al", "Al", "Ga", "Al", "Ga", "Al", "Al", "Al", "Al", "Al", "Al", "Al", "Al", "Al", "Al", "Al", "Al", "Al", "Al", "Al", "Al", "Al", "Al", "Al", "Al", "Al", "Al", "Al", "Al", "Al", "Al", "Al", "Al", "Al", "Al", "Al", "Al", "Al"], "cartesian_positions_angstrom": [[-3.504, 8.249, -16.415], [-4.26, 5.512, -16.414], [-1.587, 6.081, -16.391], [-2.761, 10.92, -16.409], [2.945, 4.481, -16.386], [1.075, 6.64, -16.371], [-0.456, 1.261, -16.369], [-0.856, 8.786, -16.366], [-2.378, 3.423, -16.37], [0.275, 3.963, -16.339], [-6.158, 7.716, -16.333], [-3.147, 6.64, -14.213], [-0.459, 7.266, -14.118], [-5.77, 6.021, -14.131], [0.669, 2.34, -14.022], [1.423, 5.039, -14.032], [-1.984, 1.907, -14.022], [-4.271, 11.374, -13.966], [-5.031, 8.748, -13.991], [-1.2, 4.538, -13.906], [-2.384, 9.316, -13.954], [-3.878, 4.031, -13.77], [-0.053, 5.633, -11.612], [-4.145, 5.658, -11.617], [-2.082, 7.499, -11.634], [-6.213, 7.524, -11.61], [-4.151, 11.719, -11.424], [2.025, 7.33, -11.394], [-0.03, 4.422, -9.402], [-4.176, 4.481, -9.376], [-4.131, 10.352, -9.354], [-6.245, 9.022, -9.412], [-2.054, 8.987, -9.399], [-2.125, 3.088, -9.366], [-0.0, 5.793, -7.307], [-4.181, 5.821, -7.285], [-4.164, 11.726, -7.282], [-6.26, 7.406, -7.335], [-2.079, 7.377, -7.328], [2.082, 7.373, -7.308], [-4.176, 4.429, -5.22], [-2.088, 8.96, -5.22], [-4.176, 10.334, -5.22], [2.088, 3.055, -5.22], [0.0, 4.429, -5.22], [-2.088, 3.055, -5.22], [-4.176, 5.803, -3.132], [-2.088, 7.381, -3.132], [-4.176, 11.708, -3.132], [-6.264, 7.381, -3.132], [0.0, 5.803, -3.132], [2.088, 7.381, -3.132], [-4.176, 4.429, -1.044], [-2.088, 8.96, -1.044], [-4.176, 10.334, -1.044], [2.088, 3.055, -1.044], [0.0, 4.429, -1.044], [-2.088, 3.055, -1.044], [-4.176, 5.803, 1.044], [-2.088, 7.381, 1.044], [-4.176, 11.708, 1.044], [-6.264, 7.381, 1.044], [0.0, 5.803, 1.044], [2.088, 7.381, 1.044], [-4.176, 4.429, 3.132], [-2.088, 8.96, 3.132], [-4.176, 10.334, 3.132], [2.088, 3.055, 3.132], [0.0, 4.429, 3.132], [-2.088, 3.055, 3.132], [-4.176, 5.803, 5.22], [-2.088, 7.381, 5.22], [-4.176, 11.708, 5.22], [-6.264, 7.381, 5.22], [0.0, 5.803, 5.22], [2.088, 7.381, 5.22], [-4.181, 10.305, 7.262], [-4.171, 4.445, 7.297], [-0.006, 4.414, 7.299], [-2.071, 8.956, 7.318], [-2.1, 3.048, 7.32], [-6.275, 8.941, 7.328], [-4.218, 11.732, 9.275], [-4.144, 5.855, 9.358], [0.0, 5.775, 9.383], [2.063, 7.388, 9.427], [-6.296, 7.359, 9.44], [-2.043, 7.411, 9.443], [-4.238, 10.238, 11.238], [-4.098, 4.493, 11.422], [-2.04, 9.1, 11.486], [-0.058, 4.472, 11.532], [-6.377, 8.893, 11.596], [-2.097, 2.996, 11.611], [-3.462, 5.708, 13.528], [-4.566, 11.015, 13.548], [-0.564, 5.942, 13.562], [1.974, 7.182, 13.589], [0.624, 1.621, 13.656], [-5.014, 7.929, 13.69], [-2.228, 8.088, 13.718], [-2.876, 4.147, 15.653], [2.356, 5.304, 15.787], [-4.004, 9.098, 15.809], [-7.408, 5.79, 15.814], [0.489, 7.428, 15.816], [-1.346, 9.551, 15.834], [-4.795, 6.285, 15.848], [-0.983, 2.091, 15.864], [-0.238, 4.696, 15.897], [-6.645, 8.515, 15.894], [-2.129, 6.805, 15.984], [-1.014, 7.982, 18.189], [-1.747, 5.246, 18.202], [-2.525, 2.592, 18.167], [-2.877, 10.132, 18.193], [-3.668, 7.448, 18.168], [-4.385, 4.743, 18.17], [3.565, 6.356, 18.126], [-5.527, 9.602, 18.182], [-6.307, 6.902, 18.171], [0.901, 5.837, 18.168], [0.152, 3.128, 18.214], [-2.514, 8.528, 20.519], [-3.271, 5.864, 20.516], [-4.034, 3.177, 20.5], [-4.396, 10.683, 20.526], [-5.172, 8.0, 20.521], [-5.92, 5.316, 20.515], [2.054, 6.93, 20.52], [1.299, 4.245, 20.496], [0.53, 1.546, 20.509], [-0.612, 6.385, 20.508], [-1.369, 3.699, 20.504]]}, "structure_relaxed_in_r2scan": {"lattice_angstrom": [[4.176, 5.905, 0.0], [-8.351, 5.905, 0.0], [4.047, -0.615, 39.156]], "species": ["Al", "Al", "Al", "Al", "Al", "Al", "Al", "Al", "Al", "Al", "Al", "Al", "Al", "Al", "Al", "Al", "Al", "Al", "Al", "Al", "Al", "Al", "Ga", "Ga", "Sb", "Sb", "Ga", "Sb", "As", "As", "As", "Ga", "Ga", "Ga", "Ga", "Ga", "Ga", "Sb", "Sb", "Sb", "As", "Ga", "As", "Ga", "As", "Ga", "Ga", "Sb", "Ga", "Sb", "Ga", "Sb", "As", "Ga", "As", "Ga", "As", "Ga", "Ga", "Sb", "Ga", "Sb", "Ga", "Sb", "As", "Ga", "As", "Ga", "As", "Ga", "Ga", "Sb", "Ga", "Sb", "Ga", "Sb", "As", "As", "As", "Ga", "Ga", "Ga", "Ga", "Ga", "Ga", "Sb", "Sb", "Sb", "As", "As", "Al", "As", "Al", "Al", "Al", "Al", "Al", "Al", "Ga", "Al", "Ga", "Al", "Al", "Al", "Al", "Al", "Al", "Al", "Al", "Al", "Al", "Al", "Al", "Al", "Al", "Al", "Al", "Al", "Al", "Al", "Al", "Al", "Al", "Al", "Al", "Al", "Al", "Al", "Al", "Al", "Al", "Al", "Al", "Al"], "cartesian_positions_angstrom": [[-3.503, 8.203, -16.399], [-4.24, 5.474, -16.388], [-1.577, 6.047, -16.37], [-2.748, 10.876, -16.394], [2.965, 4.433, -16.385], [1.084, 6.6, -16.353], [-0.45, 1.206, -16.346], [-0.865, 8.751, -16.358], [-2.361, 3.379, -16.362], [0.29, 3.935, -16.342], [-6.16, 7.674, -16.353], [-3.132, 6.648, -14.176], [-0.445, 7.275, -14.109], [-5.748, 6.063, -14.156], [0.691, 2.365, -14.053], [1.449, 5.046, -14.074], [-1.968, 1.897, -14.025], [-4.252, 11.382, -13.982], [-5.014, 8.761, -14.04], [-1.187, 4.542, -13.929], [-2.363, 9.338, -13.993], [-3.87, 4.028, -13.826], [-0.069, 5.619, -11.61], [-4.189, 5.637, -11.643], [-2.092, 7.528, -11.644], [-6.221, 7.581, -11.602], [-4.135, 11.717, -11.421], [2.026, 7.324, -11.396], [-0.043, 4.437, -9.388], [-4.189, 4.49, -9.375], [-4.144, 10.372, -9.341], [-6.26, 9.046, -9.392], [-2.075, 9.006, -9.386], [-2.139, 3.096, -9.376], [-0.0, 5.797, -7.301], [-4.186, 5.824, -7.282], [-4.166, 11.734, -7.274], [-6.261, 7.413, -7.332], [-2.082, 7.381, -7.327], [2.079, 7.387, -7.312], [-4.176, 4.429, -5.22], [-2.088, 8.96, -5.22], [-4.176, 10.334, -5.22], [2.088, 3.055, -5.22], [0.0, 4.429, -5.22], [-2.088, 3.055, -5.22], [-4.176, 5.803, -3.132], [-2.088, 7.381, -3.132], [-4.176, 11.708, -3.132], [-6.264, 7.381, -3.132], [0.0, 5.803, -3.132], [2.088, 7.381, -3.132], [-4.176, 4.429, -1.044], [-2.088, 8.96, -1.044], [-4.176, 10.334, -1.044], [2.088, 3.055, -1.044], [0.0, 4.429, -1.044], [-2.088, 3.055, -1.044], [-4.176, 5.803, 1.044], [-2.088, 7.381, 1.044], [-4.176, 11.708, 1.044], [-6.264, 7.381, 1.044], [0.0, 5.803, 1.044], [2.088, 7.381, 1.044], [-4.176, 4.429, 3.132], [-2.088, 8.96, 3.132], [-4.176, 10.334, 3.132], [2.088, 3.055, 3.132], [0.0, 4.429, 3.132], [-2.088, 3.055, 3.132], [-4.176, 5.803, 5.22], [-2.088, 7.381, 5.22], [-4.176, 11.708, 5.22], [-6.264, 7.381, 5.22], [0.0, 5.803, 5.22], [2.088, 7.381, 5.22], [-4.181, 10.306, 7.258], [-4.172, 4.447, 7.297], [-0.008, 4.413, 7.296], [-2.074, 8.957, 7.322], [-2.103, 3.046, 7.325], [-6.275, 8.938, 7.335], [-4.206, 11.732, 9.26], [-4.14, 5.85, 9.357], [-0.003, 5.774, 9.376], [2.07, 7.379, 9.428], [-6.289, 7.361, 9.449], [-2.045, 7.411, 9.445], [-4.237, 10.233, 11.225], [-4.101, 4.467, 11.423], [-2.045, 9.082, 11.508], [-0.067, 4.455, 11.522], [-6.359, 8.903, 11.608], [-2.103, 2.974, 11.625], [-3.508, 5.668, 13.54], [-4.494, 10.972, 13.542], [-0.575, 5.886, 13.586], [2.013, 7.142, 13.608], [0.572, 1.628, 13.681], [-5.054, 7.857, 13.692], [-2.281, 8.063, 13.743], [-2.883, 4.12, 15.716], [2.359, 5.27, 15.761], [-4.024, 9.09, 15.78], [-7.425, 5.779, 15.828], [0.462, 7.398, 15.821], [-1.353, 9.522, 15.845], [-4.811, 6.275, 15.877], [-0.981, 2.048, 15.909], [-0.235, 4.652, 15.924], [-6.655, 8.489, 15.897], [-2.144, 6.774, 15.979], [-1.014, 7.982, 18.177], [-1.754, 5.263, 18.216], [-2.53, 2.61, 18.165], [-2.881, 10.125, 18.161], [-3.66, 7.448, 18.17], [-4.381, 4.733, 18.166], [3.572, 6.36, 18.136], [-5.523, 9.603, 18.144], [-6.306, 6.909, 18.177], [0.914, 5.85, 18.127], [0.15, 3.144, 18.22], [-2.498, 8.578, 20.477], [-3.268, 5.913, 20.489], [-4.026, 3.218, 20.471], [-4.388, 10.723, 20.487], [-5.164, 8.034, 20.47], [-5.911, 5.362, 20.481], [2.057, 6.971, 20.466], [1.304, 4.286, 20.464], [0.539, 1.589, 20.479], [-0.605, 6.423, 20.483], [-1.357, 3.738, 20.485]]}}], "notes_on_the_results": {"notes": ["in cell 2 the two interfaces together are rich in the semiconductor's anions, as the search could choose among a face's endings and add atoms; a real contact with fewer to draw on could have another barrier", "at electron barriers under 0.19 eV the Fermi level is inside r²SCAN's own conduction band, whose electrons may hold the barrier up", "in 2 of its 4 cells the two crystals have mixed, so the interface isn't abrupt: the barrier there is that of the mixed layer found, and not of the contact's own crystal and face, and the interface energy includes the heat of that reaction, as far as this thin cell and short search let it go", "the search could add or remove atoms at the chemical potentials given, as if from a reservoir, and the interface energy includes what that gained; had the two crystals been their only source, with pure elements left over or the alloy's proportions shifted, the same cells would give 0.83 J/m², or less if those elements reacted in turn"]}, "run_times": ["structure search with the learned potential PET-MAD, 8 runs (86 to 182 atoms): 265 to 860 s each on 16 vCPUs (AMD EPYC, Intel Xeon).", "r²SCAN relaxation in our DFT code, 4 runs (86 to 174 atoms): 44 to 145 s each on 16 vCPUs (AMD EPYC).", "r²SCAN single point in our DFT code (92 atoms): 218 s on 16 vCPUs (AMD EPYC).", "r²SCAN single point in our DFT code, 3 runs (86 to 174 atoms): 43 to 229 s each on 16 vCPUs (AMD EPYC)."]}